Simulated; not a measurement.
{"formula": "BaAg2F4", "space_group": "I4_1/a", "property": "band gap under pressure", "method": {"name": "r²SCAN, from cells of slightly less and more volume with the shape and atoms relaxed, at 0 K", "program": "dft", "known_error": "In our tests of r²SCAN on nine mostly stiff crystals without moments, the gap's dE/d ln V was on average 1.0 eV from the measured one and its dE/dP 7 meV per GPa, though a soft crystal's error per GPa can be many times that."}, "notes": ["The remaining notes are on the crystal's structure and ground state.", "r²SCAN puts Cu's and Ag's filled d levels too high, so such a compound's gap is typically 1 to 2 eV too narrow, and can close."], "structure": {"origin_choice": 2, "cell": {"a": 6.485, "c": 11.709}, "sites": [["Ag", "8c", 0, 0, 0], ["Ba", "4b", 0, 0.25, 0.625], ["F", "16f", 0.1575, 0.0581, 0.8067]], "relaxed_in": "r²SCAN", "starting_structure": "a calculated one from the Alexandria database"}, "values": {"gap_slope_with_pressure_meV_per_GPa": -56.9, "gap_slope_with_log_volume_eV": 2.27, "least_direct_gap_slope_with_log_volume_eV": 2.27, "hydrostatic_bulk_modulus_GPa": 39.9}, "ground_state": {"method": "r²SCAN", "program": "dft", "energy_above_hull_meV_per_atom": 46, "band_gap_eV": 2.07, "magnetic_order": "none"}, "notes_on_the_results": {"notes": ["With 2% less and more volume (steps of 0.02 in ln V), and the shape and atoms relaxed, the pressure changes by +0.83 and −0.76 GPa, which is a bulk modulus of 39.9 GPa. Each 1% of volume changes a by 0.44% and c by 0.12%.", "The r²SCAN gap changes by −44 meV when squeezed and by +47 meV when stretched, so dE/d ln V is 2.27 eV and dE/dP is −56.9 meV per GPa.", "The gap stays direct, so the least direct gap has nearly the same slope."]}, "run_times": {"this_property": ["r²SCAN relaxation in a fixed cell, 7 runs (14 atoms, 144 k-points): from 5 s (1 step) to 14 s (4 steps) on 16 vCPUs (AMD EPYC), summing to 70 s.", "r²SCAN single point with band energies, 3 runs (14 atoms, 36 k-points, bands at 37 k-points): 15 to 16 s each on 4 vCPUs (AMD EPYC), summing to 47 s.", "Together these used 22 vCPU-minutes."]}}